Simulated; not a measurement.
{"formula": "Cs4PtAs2", "space_group": "R-3m", "property": "refractive index and optical absorption", "method": {"name": "r²SCAN+rVV10 by independent particles, moved to HSE06's gap, without excitons, local fields, phonons or spin–orbit coupling", "program": "dft", "known_error": "We have no test on magnets, and in our tests on 54 other crystals with direct gaps over 1.2 eV, it missed the refractive index measured below the gap by 3% on average."}, "notes": ["In a magnet one shift for all transitions is crude, and those within an ion's own shell, which colour many such crystals, are missing. Its magnetic order, with its orbitals, has less symmetry than the given structure, and so adds to any difference between polarisations. Domains, or warmth, would average that part out. If p, d or f levels of Pt form a band edge, spin–orbit coupling mixes them, which can brighten a weak or forbidden transition, though not one that parity forbids, and can shrink the spread between polarisations.", "Spin–orbit coupling, which is left out, may change the gap and this spectrum.", "The onsets share the error of HSE06's gap. In our one test on a magnet of a 4d or 5d metal HSE06's gap was about 2 eV wider than the measured one, and in 44 magnetic insulators of 3d metals it missed by 0.7 eV on average.", "The remaining notes are on the crystal's structure and ground state.", "Without a U, the gap in r²SCAN+rVV10 of a compound with moments on an open d shell can be several times too narrow.", "With spin–orbit coupling a gap in r²SCAN+rVV10 is usually too narrow, so it needn't be nearer the real one than the gap without.", "The magnetic orders were compared without spin–orbit coupling, which is strong on Pt, and can change which is lowest.", "r²SCAN+rVV10 can choose the wrong magnetic order, or give one to a crystal that really has none."], "caution": "Some of these results are doubtful; see the notes after them.", "values": {"refractive_index_at_long_wavelengths": 2.57, "electronic_permittivity": 6.83, "refractive_index_at_589_nm": 1.7, "refractive_index_at_589_nm_by_polarisation": {"across c": 2.24, "along c": 0.62}, "birefringence_at_long_wavelengths": 1.077, "birefringence_at_589_nm": 1.661, "abbe_number": null, "onset_of_direct_absorption_at_1_per_μm_eV": 1.08, "onset_above_band_gap_eV": 0.14, "onset_of_direct_absorption_at_10_per_μm_eV": 1.29, "direct_absorption_at_589_nm_per_μm": 25, "efficiency_of_an_ideal_solar_cell_0.5_μm_thick_by_direct_absorption_percent": 25.0}, "structure": {"cell": {"a": 6.095, "c": 28.328}, "sites": [["Cs", "6c", 0, 0, 0.2112], ["Cs", "6c", 0, 0, 0.368], ["Pt", "3a", 0, 0, 0], ["As", "6c", 0, 0, 0.0828]], "relaxed_in": "r²SCAN+rVV10", "starting_structure": "a calculated one from the Open Quantum Materials Database"}, "ground_state": {"method": "r²SCAN+rVV10", "program": "dft", "energy_above_hull_meV_per_atom": 4, "magnetic_order": "antiferromagnetic"}, "notes_on_the_results": {"notes": ["Every transition is moved up by 0.48 eV, which makes the least direct gap 1.02 eV, as in HSE06. The band gap in HSE06 is 0.94 eV, and without phonons nothing is absorbed between the two.", "The transition across r²SCAN+rVV10's least direct gap is weak: its Kane energy 2|p|²/m is 0.02 eV, as a mean over polarisations (0.03 across c and 0.00 along c). The first transition at that point whose mean Kane energy is 1 eV or more lies 2.52 eV higher.", "Some polarisation reaches 1 per μm at 1.07 eV, and at 1.15 eV all of them do, a spread of 0.08 eV. By axis, it is first reached at 1.07 eV across c and 1.15 eV along c.", "Up to 8 eV, the mean ε₂, smoothed by 0.1 eV, has 6 peaks, of which the lowest in energy and the most prominent are 3.4 at 1.3 eV, 14 at 1.8 eV, 3.0 at 2.5 eV and 5.1 at 5.1 eV.", "Light of 589 nm lies above the direct gap, so the index there is the real part of a complex one, which we haven't tested and which can change fast with the wavelength. The mean index doesn't rise from 656 nm to 486, where it is 3.01 and 1.96, so it has no Abbe number.", "The mean indices, the absorption, its onsets and the efficiency are from n and k averaged over the three principal polarisations, whose permittivities are the eigenvalues of the complex tensor. The electronic permittivity is the mean of those eigenvalues in the static limit, and so needn't be the mean index squared. At 589 nm the three polarisations have indices of 0.62, 2.19 and 2.28, and coefficients 4πk/λ of 68, 4.3 and 1.4 per μm. The calculated state has less symmetry than the space group, so the principal polarisations aren't those that the space group singles out, and this spectrum is that of one domain. A figure across c is from ε averaged over that plane. The onsets that are given for single polarisations are for linear ones, which needn't be these. Where the polarisations differ much, a real film or powder can be far from their mean, depending on its grains' size and orientation. For the first polarisation, ε₁ is negative, and a flat face would reflect 80% of the light, so the coefficient says how fast light dies away inside the crystal, and not how much of a beam is absorbed. Strong transitions at lower photon energies push at least one polarisation's ε₁ near or below zero there. Local fields and those transitions' lifetimes would move and weaken that resonance, so the values at this wavelength are only rough.", "Sunlight (AM1.5G) offers 51.4 mA/cm² above the band gap of 0.94 eV, of which a film 500 nm thick on a mirror, with no reflection at its front, absorbs 41.8 by direct transitions. With only the radiative loss of a perfect absorber with that gap, a film's efficiency would be 25.0%.", "The order of its spins splits polarisations that the given structure makes alike, so the spread of the onsets is unsure, and the birefringence may owe something to that order.", "HSE06 can hold up moments and open a false gap in a compound of a 4d or 5d metal that is really a metal, as many ruthenates and molybdates are.", "The remaining notes are on the crystal's structure and ground state.", "A non-collinear magnetic order, of which none was calculated, is likely to be lower."]}, "run_times": {"this_property": ["HSE06 single point with band energies (14 atoms, 12 k-points, bands at 6 k-points, spin-polarised): 81 s on 32 vCPUs (Intel Xeon).", "HSE06 single point (14 atoms, 12 k-points, spin-polarised): 21 s on 32 vCPUs (Intel Xeon).", "r²SCAN+rVV10 single point with independent-particle optics (14 atoms, 100 k-points, 194 bands, k·p interpolation between the k-points, spin-polarised): 3.4 min on 16 vCPUs (Intel Xeon).", "r²SCAN+rVV10 single point with independent-particle optics (14 atoms, 100 k-points, 1 k-point for the optics, 36 empty bands, spin-polarised): 67 s on 16 vCPUs (Intel Xeon).", "Together these used 2.1 vCPU-hours."]}}